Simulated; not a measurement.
{"formula": "Fe5W(PO4)6", "space_group": "P1", "property": "band gap", "method": {"name": "HSE06, without phonons or spin–orbit coupling", "program": "dft", "known_error": "In our tests on 44 magnetic insulators of 3d metals, HSE06 missed the measured gap, mostly an edge of absorption, by 0.7 eV on average, and was usually too wide."}, "notes": ["The least direct gap is taken within one spin.", "Spin–orbit coupling, which is left out, may change this gap.", "An atomic sphere holds only a third to three quarters of a 4d or 5d ion's spin.", "Coordinates of k are in the reciprocal axes of the conventional cell.", "The remaining notes are on the crystal's structure and ground state.", "The gap in r²SCAN+U may be too narrow, but a U on Mo or W can also open a gap in a crystal that is really a metal.", "The magnetic orders were compared without spin–orbit coupling, which is strong on W, and can change which is lowest.", "r²SCAN+U can choose the wrong magnetic order, or give one to a crystal that really has none.", "With a U, an order of the d orbitals can distort a crystal far more than it really does."], "caution": "Some of these results are doubtful; see the notes after them.", "values": {"band_gap_eV": 1.93, "gap_type": "indirect, but nearly direct", "valence_top_at": "zone-boundary point k = (0.5, 0, 0.5)", "conduction_bottom_at": "Γ", "least_direct_gap_eV": 1.95, "least_direct_gap_at": "zone-boundary point k = (0.5, 0, 0.5)", "band_gap_with_spin_orbit_eV": null, "sizes_of_the_largest_moments_within_atomic_spheres_μB": {"Fe": 4.07, "W": 0.42}}, "structure": {"cell": {"a": 8.447, "b": 8.522, "c": 8.527, "alpha": 60.73, "beta": 61.03, "gamma": 61.02}, "sites": [["Fe", "1a", 0, 0, 0], ["Fe", "1a", 0.1407, 0.1432, 0.1412], ["Fe", "1a", 0.5007, 0.5021, 0.501], ["Fe", "1a", 0.6428, 0.6457, 0.6446], ["Fe", "1a", 0.7858, 0.7906, 0.7906], ["W", "1a", 0.287, 0.2899, 0.2895], ["P", "1a", 0.0969, 0.6934, 0.3984], ["P", "1a", 0.1886, 0.6076, 0.8917], ["P", "1a", 0.3967, 0.0997, 0.694], ["P", "1a", 0.603, 0.8934, 0.1889], ["P", "1a", 0.6936, 0.3989, 0.1004], ["P", "1a", 0.8895, 0.1906, 0.607], ["O", "1a", 0.0289, 0.6369, 0.8363], ["O", "1a", 0.0547, 0.2129, 0.4067], ["O", "1a", 0.0874, 0.8828, 0.2342], ["O", "1a", 0.1443, 0.531, 0.3277], ["O", "1a", 0.1473, 0.7587, 0.963], ["O", "1a", 0.2087, 0.4082, 0.0579], ["O", "1a", 0.2346, 0.0859, 0.8849], ["O", "1a", 0.2534, 0.6452, 0.4675], ["O", "1a", 0.3255, 0.1446, 0.5321], ["O", "1a", 0.3854, 0.5884, 0.7362], ["O", "1a", 0.4011, 0.0586, 0.21], ["O", "1a", 0.4628, 0.2578, 0.6451], ["O", "1a", 0.532, 0.3254, 0.1462], ["O", "1a", 0.5535, 0.906, 0.7007], ["O", "1a", 0.5853, 0.7359, 0.3831], ["O", "1a", 0.6322, 0.8402, 0.0296], ["O", "1a", 0.6444, 0.4648, 0.2575], ["O", "1a", 0.6973, 0.5562, 0.9075], ["O", "1a", 0.7337, 0.386, 0.5855], ["O", "1a", 0.7545, 0.9668, 0.1479], ["O", "1a", 0.836, 0.0304, 0.6369], ["O", "1a", 0.8863, 0.237, 0.0887], ["O", "1a", 0.9012, 0.699, 0.5535], ["O", "1a", 0.9613, 0.1505, 0.7583]], "relaxed_in": "r²SCAN+U (U = 2.5 eV on Fe and 3 eV on W)", "starting_structure": "a calculated one from the Materials Project"}, "ground_state": {"method": "r²SCAN+U", "program": "dft", "energy_above_hull_meV_per_atom": 25, "band_gap_eV": 1.64, "band_gap_with_spin_orbit_eV": 1.57, "magnetic_order": "ferrimagnetic", "kind_of_order_is_decided_in_this_method": false}, "notes_on_the_results": {"notes": ["Both edges belong to the minority spin.", "HSE06 can hold up moments and open a false gap in a compound of a 4d or 5d metal that is really a metal, as many ruthenates and molybdates are.", "HSE06 with spin–orbit coupling isn't set up here for magnets. The change that the coupling makes in r²SCAN+U would leave a gap of 1.86 eV, but what it does to this partly filled shell there needn't hold in HSE06.", "The remaining notes are on the crystal's structure and ground state.", "The crystal's structure is within 0.1 Å of space group R3.", "The crystal's relaxation began in space group R3 with 36 atoms in the primitive cell, and didn't keep that symmetry.", "The magnetic order is undecided, since the lowest states are too close to rank with confidence."]}, "run_times": {"this_property": ["HSE06 single point with band energies, 2 runs (36 atoms, 3×3×3 k-mesh, bands at 10 k-points, spin-polarised): 3.2 to 4.9 min each on 32 vCPUs (AMD EPYC).", "PBEsol+U single point, 2 runs (36 atoms, 8 k-points, spin-polarised): 35 to 42 s each on 4 vCPUs (AMD EPYC).", "PBEsol+U search for the lowest filling of the orbitals (36 atoms, 8 k-points, spin-polarised, light settings): 11 min on 4 vCPUs (AMD EPYC).", "Together these used 5.1 vCPU-hours."]}}